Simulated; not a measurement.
{"material": "amorphous Al₇₆Hf₁₇Si₇ oxynitride with 8% N", "nominal_atomic_percent": {"Al": 29.71, "Hf": 6.65, "N": 4.87, "O": 56.03, "Si": 2.74}, "how_its_cells_were_made": "The learned potential PET-MAD-S 1.6 cooled 6 melts of about 101 atoms (starting temperature 3100 to 3800 K) at 69 to 83 K/ps, with its pressure corrected to DFT's, to 45% of their starting temperature, and then to 300 K in a few ps. VASP, in r²SCAN+rVV10 without spin, then relaxed each glass's atoms and volume at 0 K. Springs kept the hot anions from pairing. So fast a quench leaves more disorder than a real glass has, and the composition may really crystallise or unmix.", "cell": "Number 3 of 6. One cell's values scatter about the glass's.", "atoms_in_the_cell": {"Al": 29, "Hf": 7, "N": 5, "O": 54, "Si": 2}, "structure": {"method": "A learned potential's quench, last relaxed in r²SCAN+rVV10 by our DFT code.", "cubic_cell_side_angstrom": 10.108, "positions_angstrom": {"Al": [[6.26, 3.98, 6.97], [8.75, 4.68, 7.55], [6.3, 3.78, 1.57], [2.55, 8.08, 4.57], [3.05, 6.42, 7.44], [8.49, 2.71, 9.51], [0.93, 5.09, 5.8], [6.55, 0.31, 8.96], [7.26, 4.44, 4.5], [7.87, 6.42, 2.81], [0.51, 1.52, 7.94], [9.07, 3.88, 2.22], [1.1, 4.48, 8.74], [9.0, 6.19, 0.09], [5.0, 8.09, 2.24], [9.97, 1.12, 2.74], [3.53, 2.31, 7.18], [2.32, 2.93, 4.01], [8.52, 9.76, 6.77], [7.24, 7.05, 5.86], [0.37, 7.35, 7.91], [2.82, 7.39, 0.21], [9.91, 7.89, 4.75], [2.42, 5.43, 2.87], [4.22, 4.41, 9.25], [9.36, 2.33, 5.17], [2.06, 0.49, 5.24], [0.38, 7.06, 2.09], [2.91, 10.09, 2.26]], "Hf": [[5.13, 1.89, 4.68], [5.33, 9.29, 6.33], [2.81, 9.84, 8.82], [1.94, 2.51, 0.71], [7.64, 9.46, 3.45], [5.97, 7.39, 9.24], [9.19, 9.55, 10.05]], "N": [[0.23, 2.93, 9.11], [8.27, 8.6, 5.37], [9.3, 5.63, 1.83], [9.84, 5.72, 8.64], [2.16, 7.65, 8.49]], "O": [[5.5, 9.84, 1.98], [4.7, 1.16, 6.51], [1.64, 4.59, 4.32], [1.07, 9.19, 4.8], [6.01, 0.09, 4.57], [4.81, 9.4, 8.51], [8.27, 1.03, 9.21], [9.43, 1.2, 6.64], [7.18, 8.94, 9.78], [5.73, 2.3, 2.54], [1.29, 0.51, 1.97], [9.2, 7.94, 3.08], [8.74, 0.98, 4.06], [9.35, 8.7, 7.97], [0.16, 2.67, 1.83], [7.38, 5.44, 6.79], [3.48, 8.6, 3.1], [2.51, 4.27, 9.78], [7.9, 3.33, 0.95], [8.04, 6.07, 4.55], [9.77, 3.91, 6.27], [8.75, 0.11, 1.79], [6.32, 7.7, 7.28], [4.05, 6.03, 3.3], [6.78, 4.89, 2.82], [9.91, 7.73, 0.46], [4.4, 6.03, 8.48], [3.31, 6.64, 5.67], [7.6, 3.49, 8.2], [3.3, 9.22, 5.82], [2.02, 4.92, 7.24], [2.8, 9.15, 0.56], [5.61, 7.49, 4.96], [3.61, 1.35, 1.31], [4.57, 7.34, 0.68], [1.35, 6.99, 3.67], [5.08, 4.22, 0.54], [6.75, 2.96, 5.51], [3.04, 1.8, 8.95], [3.49, 3.0, 5.39], [1.96, 6.39, 1.37], [5.48, 4.93, 5.32], [2.61, 3.63, 2.34], [0.81, 0.26, 9.18], [0.38, 6.79, 6.14], [3.2, 1.08, 3.86], [8.73, 3.53, 3.92], [6.92, 0.18, 7.25], [0.91, 1.89, 4.45], [6.7, 7.72, 2.57], [7.31, 6.18, 9.87], [5.87, 1.48, 10.07], [4.73, 3.55, 7.77], [1.98, 1.25, 6.87]], "Si": [[5.23, 1.2, 1.39], [4.65, 6.18, 4.79]]}}, "density": {"method": "The volume that VASP's r²SCAN+rVV10 gave after the learned potential's quench.", "known_error": "It was 4% from the measured density (root mean square) in 45 oxide glasses and dense films.", "g_per_cm3": 4.86}, "thermal_conductivity": {"method": "Calculated by the harmonic theory of Allen and Feldman, in r²SCAN+rVV10 without spin, by our plane-wave PAW DFT code. That relaxed the cell's atoms again at its volume, to 0.003 eV/Å, and found its force constants by perturbation theory, at 500 eV and Γ. They were interpolated to 4×4×4 wavevectors, with the long-ranged forces of the Born charges. A mode's diffusivity sums its couplings to the others by the heat flux, and we gave that sum's delta function a Gaussian's standard deviation of 1.5 meV, which is four spacings of the lower half of the modes. The modes have Bose–Einstein statistics, and the structure is frozen at every temperature. Anharmonicity, the long free paths of sound waves, any electrons' heat and a film's interfaces are left out.", "known_error": "It usually reads low, and it failed its check on films. For about 55 bulk oxide glasses at room temperature, it gave a median 0.8 of the measured value, and 0.65 to 1.1 for eight in ten. About a quarter of those were measured as diffusivities, which we multiplied by our own heat capacities. For 19 oxide and nitride films the median was 0.8 too, but that range was 0.5 to 1.6, and it predicted the changes between one laboratory's films no better than assuming none. In–Zn and In–Ga–Zn oxides read 0.45 to 0.75, and no oxide of Hf or Zr could be checked. Other temperatures are nearly unchecked, and the cold values can be much lower still, as Si₃N₄'s was at 100 K.", "at_300_k_w_per_m_k": 1.18, "along_x_y_and_z_at_300_k_w_per_m_k": [1.23, 1.12, 1.21], "by_temperature_w_per_m_k": {"100 K": 0.428, "150 K": 0.696, "200 K": 0.908, "250 K": 1.07, "300 K": 1.18, "400 K": 1.34, "500 K": 1.42, "600 K": 1.48}}, "dielectric_response": {"method": "Perturbation theory in r²SCAN+rVV10 by our DFT code, on a shifted 2×2×2 mesh, with the ions' part from the harmonic modes at Γ. One soft mode can dominate that part in a cell.", "known_error": "These weren't themselves checked against measurements. In 356 oxide cells both constants were a median 2% above those of a method in VASP, whose static constant erred by about 25% against measured oxides. That one was 1.6 to 1.8 times too high for five of nine films with much La or Zr, and only 0.4 to 0.6 of the four highest measured constants, those of Nb₂O₅, SrTa₂O₆, LaLuO₃ and a bismuth borate.", "electronic_dielectric_constant": 3.39, "static_dielectric_constant": 13.5, "mean_born_charges_e": {"Al": 2.85, "Hf": 4.77, "N": -2.32, "O": -2.06, "Si": 3.24}}, "run_times": ["r²SCAN+rVV10 relaxation, perturbation theory with a field and Allen–Feldman sums in our DFT code (97 atoms): 407 s on 16 vCPUs (AMD EPYC)."]}